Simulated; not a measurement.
{"property": "core-level binding energies and their shifts (XPS)", "surface": "bare Ir(111)", "species": "SOCl2 (thionyl chloride), after a reaction on the surface. It is split into OS (bonded to the surface's Ir) and 2 × Cl (bonded to the surface's Ir). Within the adsorbate 2 S–Cl bonds opened.", "structure_from": "r²SCAN+rVV10 in our DFT code relaxed it, after a search with a learned potential. That search was for the whole adsorbate and met this product on the way, so other products may lie lower, and the barrier to it wasn't calculated. In that functional it lies at -4.94 eV from the clean slab and the free adsorbate.", "series": ["Core levels of the products of the adsorption of chlorinating gases on bare Ir(111), changing the gas", "Core levels of the products of the adsorption of compounds of S on bare Ir(111), changing the ligands", "Core levels of the products of the adsorption of SOCl2 on the close-packed faces of bare metals, changing the metal"], "slab": "The slab was cut from the bulk crystal, with 4 atomic layers. The lowest 2 are held at the bulk's places. Here its cell has 64 Ir, S, O and 2 Cl in all, on 1.02 nm², which makes 0.98 of the added species per nm².", "definition": "A binding energy is the energy that takes one electron out of that atom's core shell, with the other electrons relaxed and the nuclei held, as in the main line of an X-ray photoelectron spectrum (XPS). It counts from the Fermi level. For a shift from a gas, the clean face's work function is added. A shift is this line less the other, so that a positive one is a higher binding energy. Its initial-state part is the change in the depth of the shell's Kohn–Sham level without a hole, and its final-state part is the rest, which is negative where the hole is better screened. Satellites, multiplets and vibrations are left out.", "method": "Plane-wave PAW DFT in VASP 6.6.1, in r²SCAN, RPBE and PBEsol, all on that one structure, with a cutoff of 450 eV, real-space projectors, Gaussian smearing of 0.15 eV, a shifted 3×3 mesh, and the Coulomb kernel cut off across the vacuum. The PAW files are Ir, S_GW, O and Cl_GW. Each energy is the difference of two self-consistent total energies, with and without the hole (ΔSCF). The hole is spherical and has no spin, and the rest of the core is frozen. The runs have no spin. The electron goes to the Fermi level. Our own classical correction, for a charge and its mirror image with the calculated dipole, takes out the repulsion of the hole's periodic images. Charges are Bader's, from critic2, and count the hole's own. They're only a rough guide to a shift, since a hole makes its atom's basin swell, and the border between two atoms of one element moves easily. So a species' gain of Bader electrons overstates what the hole draws from the slab, most of all where its atom is bonded to the surface. A bond here is a distance within about 0.4 Å of the sum of two covalent radii.", "scale": "The calculation gives only differences, so each functional is made to match one measured line of each element, which no shift depends on: Cl 2p3/2 at 207.39 eV in HCl gas (as given by Beach, 1985); S 2p3/2 at 170.2 eV in H2S gas (as given by Jolly, 1980); O 1s at 539.9 eV in H2O gas (as given by Ozaki et al., 2016); Ir 4f7/2 at 60.8 eV from the Fermi level in iridium (as given by the X-Ray Data Booklet).", "known_errors": "Our lab check was on faces of metals, clean and with atoms or small molecules. r²SCAN missed 19 measured shifts of the substrate's own top atoms by 0.07 eV on average, or 20% of their mean size (RPBE by 0.06 eV and PBEsol by 0.06 eV), and by 0.1 at most, and had the right sign in 15 of the 15 of 0.2 eV or more. It missed 34 binding energies by 0.20 eV on average, or 0.05% (RPBE by 0.26 eV and PBEsol by 0.27 eV), and by 0.7 at most. In a change of those from one species or surface to another it missed by 0.29 eV, or 23% of the changes' mean size. That met our own marks. On the molecules by which we chose the PAW files, r²SCAN's shifts differed on average from those of all-electron PySCF, whose whole core relaxes, by 0.09 eV for Cl (3%; 7 molecules; 0.03 eV in the final-state part alone), 0.29 eV for S (6%; 6 molecules; 0.05 eV in the final-state part alone) and 0.03 eV for O (2%; 8 molecules; 0.05 eV in the final-state part alone). No all-electron calculation has tested the frozen core of Ir. In tests on Al, Cu or Ru, a line moved by 0.02 eV on average and 0.07 at most with the holes twice as far apart, at the same coverage (6 holes, in PBEsol); by 0.01 eV on average and 0.02 at most with a finer k-mesh (6 holes, in PBEsol); by 0.04 eV on average and 0.14 at most with a cutoff of 600 eV and exact projectors (6 holes, in r²SCAN). At the top of a tall species the holes' distance moved one by 0.11 eV. No thicker slab of a metal was tested. No shift of a surface species from a free molecule was checked against measurements, and such a one also has the error of the face's vacuum level. The lines are for this coverage, and include the field of the species in the other cells. In three PBEsol tests outside metals, a quarter of the coverage moved a line by 0.14 to 0.37 eV, or 14 to 27% of the species' change to the vacuum level. A line also depends on its structure: bonds 0.02 Å shorter moved one molecule's Hf 4f by 0.22 eV.", "substrate": {"about": "Its own lines are of a hole in a supercell of 64 atoms of the bulk crystal, at the slab's calculated lattice. The scales' crystals have lattices of their own, so even a pure metal's line can differ a little from the one that sets its scale.", "binding_energy_eV": {"Ir 4f7/2": {"r²SCAN": 60.81, "RPBE": 60.81, "PBEsol": 60.81}}, "clean_face's_work_function_eV": {"r²SCAN": 5.56, "RPBE": 5.35, "PBEsol": 5.64}, "work_function_with_the_species_in_r²SCAN_eV": 5.3}, "lines": [{"line": "Cl 2p3/2", "atom": "Cl1", "which_is": "Cl, bonded to 3 Ir of the surface", "atoms_like_it_with_itself": 2, "bond_lengths_ang": {"surface Ir": [2.48, 2.5, 2.53]}, "height_over_the_clean_face's_outermost_heavy_atom_ang": 1.9, "binding_energy_eV": {"r²SCAN": 198.69, "RPBE": 198.78, "PBEsol": 198.83}, "shifts": [{"from": "free SOCl2's Cl bonded to S", "eV": {"r²SCAN": -2.17, "RPBE": -2.19, "PBEsol": -1.95}, "initial-state_part_in_r²SCAN_eV": 1.07, "final-state_part_in_r²SCAN_eV": -3.24}], "in_r²SCAN": {"bader_charge_without_and_with_the_hole_e": [-0.36, 0.01], "species'_gain_of_bader_electrons_with_the_hole": 0.68, "correction_for_the_hole's_images_already_included_eV": -0.01}}, {"line": "S 2p3/2", "atom": "S2", "which_is": "S in OS, bonded to O, and to 2 Ir of the surface", "atoms_like_it_with_itself": 1, "bond_lengths_ang": {"O": [1.59], "surface Ir": [2.28, 2.29]}, "height_over_the_clean_face's_outermost_heavy_atom_ang": 1.9, "binding_energy_eV": {"r²SCAN": 163.36, "RPBE": 163.4, "PBEsol": 163.46}, "shifts": [{"from": "free SOCl2's S bonded to O and 2 Cl", "eV": {"r²SCAN": -5.47, "RPBE": -5.33, "PBEsol": -5.06}, "initial-state_part_in_r²SCAN_eV": -1.78, "final-state_part_in_r²SCAN_eV": -3.69}], "in_r²SCAN": {"bader_charge_without_and_with_the_hole_e": [0.68, 0.36], "species'_gain_of_bader_electrons_with_the_hole": 1.04, "correction_for_the_hole's_images_already_included_eV": 0.0}}, {"line": "O 1s", "atom": "O3", "which_is": "O in OS, bonded to S, and to Ir of the surface", "atoms_like_it_with_itself": 1, "bond_lengths_ang": {"S": [1.59], "surface Ir": [2.08]}, "height_over_the_clean_face's_outermost_heavy_atom_ang": 2.1, "binding_energy_eV": {"r²SCAN": 530.07, "RPBE": 530.14, "PBEsol": 530.31}, "shifts": [{"from": "free SOCl2's O bonded to S", "eV": {"r²SCAN": -3.51, "RPBE": -3.52, "PBEsol": -3.25}, "initial-state_part_in_r²SCAN_eV": -0.02, "final-state_part_in_r²SCAN_eV": -3.49}], "in_r²SCAN": {"bader_charge_without_and_with_the_hole_e": [-1.05, -0.72], "species'_gain_of_bader_electrons_with_the_hole": 0.86, "correction_for_the_hole's_images_already_included_eV": 0.0}}, {"line": "Ir 4f7/2", "atom": "Ir4", "which_is": "surface Ir bonded to 9 Ir, and to Cl of the species", "atoms_like_it_with_itself": 6, "bond_lengths_ang": {"Ir": "2.65 to 2.76", "species Cl": [2.46]}, "height_over_the_clean_face's_outermost_heavy_atom_ang": 0.0, "binding_energy_eV": {"r²SCAN": 60.43, "RPBE": 60.44, "PBEsol": 60.46}, "shifts": [{"from": "the substrate's own line", "eV": {"r²SCAN": -0.38, "RPBE": -0.37, "PBEsol": -0.35}, "initial-state_part_in_r²SCAN_eV": -0.38, "final-state_part_in_r²SCAN_eV": 0.0}], "in_r²SCAN": {"bader_charge_without_and_with_the_hole_e": [0.06, -0.1], "range_of_the_like_atoms'_initial-state_shifts_from_this_one_eV": [-0.03, 0.09], "correction_for_the_hole's_images_already_included_eV": 0.0}}, {"line": "Ir 4f7/2", "atom": "Ir5", "which_is": "surface Ir bonded to 9 Ir, and to O of the species", "atoms_like_it_with_itself": 1, "bond_lengths_ang": {"Ir": "2.66 to 2.77", "species O": [2.08]}, "height_over_the_clean_face's_outermost_heavy_atom_ang": 0.0, "binding_energy_eV": {"r²SCAN": 60.67, "RPBE": 60.67, "PBEsol": 60.68}, "shifts": [{"from": "the substrate's own line", "eV": {"r²SCAN": -0.14, "RPBE": -0.13, "PBEsol": -0.13}, "initial-state_part_in_r²SCAN_eV": -0.2, "final-state_part_in_r²SCAN_eV": 0.06}], "in_r²SCAN": {"bader_charge_without_and_with_the_hole_e": [0.22, 0.04], "correction_for_the_hole's_images_already_included_eV": 0.0}}, {"line": "Ir 4f7/2", "atom": "Ir6", "which_is": "surface Ir bonded to 9 Ir, and to S of the species", "atoms_like_it_with_itself": 2, "bond_lengths_ang": {"Ir": "2.68 to 2.76", "species S": [2.29]}, "height_over_the_clean_face's_outermost_heavy_atom_ang": 0.1, "binding_energy_eV": {"r²SCAN": 60.51, "RPBE": 60.52, "PBEsol": 60.52}, "shifts": [{"from": "the substrate's own line", "eV": {"r²SCAN": -0.29, "RPBE": -0.29, "PBEsol": -0.29}, "initial-state_part_in_r²SCAN_eV": -0.43, "final-state_part_in_r²SCAN_eV": 0.14}], "in_r²SCAN": {"bader_charge_without_and_with_the_hole_e": [-0.01, -0.16], "range_of_the_like_atoms'_initial-state_shifts_from_this_one_eV": [0.0, 0.08], "correction_for_the_hole's_images_already_included_eV": 0.0}}], "agreement_of_the_functionals": {"shifts_whose_sign_they_agree_on": 6, "shifts_whose_sign_they_disagree_on": 0, "their_mean_span": "0.16 eV, or 8% of the shifts' mean size"}, "clean_face's_top_atoms'_binding_energies_in_r²SCAN_eV": ["Ir bonded to 9 Ir, 0.0 Å deep: 60.34", "Ir bonded to 12 Ir, 2.2 Å deep: 60.96"], "structure": {"about": "In Å, with z along the outward normal. The atoms with lines are numbered, and the rest of the species and the slab's nearest atoms follow.", "cell_ang": [[10.844, 0.0, 0.0], [-5.422, 9.391, 0.0], [0.0, 0.0, 19.0]], "atoms": ["Cl1 0.00 0.00 0.00", "S2 -3.72 -0.56 -0.03", "O3 -5.09 -1.35 0.14", "Ir4 -5.46 -6.27 -1.92", "Ir5 -5.52 -1.57 -1.88", "Ir6 -2.76 -1.58 -1.84", "Cl -5.47 -4.71 -0.01", "Ir -4.13 0.81 -1.82", "Ir 1.36 0.80 -1.91", "Ir -0.04 -1.61 -1.91", "Ir -6.88 -3.91 -1.91", "Ir -4.06 -3.92 -1.92", "Ir -1.41 0.82 -1.93", "Ir -5.47 -7.81 -4.08", "Ir -8.18 -1.58 -1.94", "Ir -6.81 -0.79 -4.09", "Ir -6.83 -5.48 -4.11", "Ir -4.11 -5.47 -4.11", "Ir -5.46 -3.12 -4.08", "Ir -6.83 0.80 -1.94", "Ir -1.39 -3.92 -1.93", "Ir -2.78 -3.13 -4.08", "Ir -4.11 -0.78 -4.10", "Ir -2.72 -6.27 -1.94", "Ir -1.41 -0.78 -4.11", "Ir -8.22 -6.26 -1.94"]}, "run_times": ["the ground state of a slab in VASP, in PBEsol and then RPBE and then r²SCAN (68 atoms): 2,193 s on 16 vCPUs (AMD EPYC).", "a core hole of a slab in VASP, in PBEsol and then RPBE and then r²SCAN, 6 runs (68 atoms): 1,510 to 2,241 s each on 16 vCPUs (AMD EPYC, Intel Xeon)."]}